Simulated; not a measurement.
{"formula": "HfCu2P2", "space_group": "P-3m1", "property": "surface energy and work function", "of": {"face": "(1 0 -1 2)", "termination": "P, with Cu at 0.22 Å beneath it as cut"}, "method": {"name": "r²SCAN on a slab", "program": "dft", "known_error": "In our r²SCAN tests, work functions were 0.2 eV too low on average and up to 0.7 (37 faces of 16 crystals), and five elements' mean surface energies within 21% of measurement; compounds' are untested."}, "notes": ["The surface stress is rough: in our test on one face of a metal, it went from 0.8 to 1.9 N/m with the mesh and the thickness.", "The slab is bare and stoichiometric. A learned potential (PET-OMat) chose its cut and starting positions, from which r²SCAN relaxed it. A reconstruction may have been missed, and no other thickness was tried.", "The values leave out spin–orbit coupling."], "values": {"surface_energy_J_per_m2": 0.88, "work_function_eV": 4.37, "tensile_surface_stress_averaged_over_directions_N_per_m": -0.3, "outer_atoms_move_out_from_slab_middle_A": {"P": 0.07}}, "structure": {"cell": {"a": 3.782, "c": 6.134}, "sites": [["Hf", "1a", 0, 0, 0], ["Cu", "2d", "1/3", "2/3", 0.3646], ["P", "2d", "1/3", "2/3", 0.7527]], "relaxed_in": "r²SCAN", "starting_structure": "a calculated one from the Materials Project", "slab": {"atoms": 30, "thickness_A": 13.4, "surface_cell": {"a": 3.78, "b": 8.97, "gamma": 90.0}}}, "ground_state": {"method": "r²SCAN", "program": "dft", "energy_above_hull_meV_per_atom": 0, "magnetic_order": "none"}, "notes_on_the_results": {"notes": ["The cut breaks 11.8 Cu–P (2.30 to 2.38 Å), 11.8 Hf–Cu (3.13 Å), 5.9 Cu–Cu (2.74 Å), 5.9 Hf–Hf (3.78 Å) and 5.9 Hf–P (2.66 Å) bonds per nm², for the two new faces together."]}, "run_times": {"this_property": ["The learned potential PET-OMat, first guess at the structure, which DFT may not use (5 atoms): 12 s on 4 vCPUs (AMD EPYC).", "The learned potential PET-OMat, screening and relaxations of candidate slabs, 3 runs (at most 112 atoms): from 17 s (1 face) to 89 s (12 faces) on 16 vCPUs, summing to 2.2 min.", "r²SCAN relaxation in a fixed cell, 3 runs (cell with vacuum): from 9 s (15 atoms, 100 k-points, 4 steps) to 38 s (30 atoms, 50 k-points, 5 steps) on 16 vCPUs (AMD EPYC), summing to 85 s.", "r²SCAN single point, 2 runs (cell with vacuum): 44 s (30 atoms, 105 k-points) and 57 s (25 atoms, 120 k-points) on 16 vCPUs (AMD EPYC).", "r²SCAN single point, 4 runs: from 23 s (5 atoms, 2,475 k-points) to 97 s (5 atoms, 2,760 k-points) on 4 vCPUs (AMD EPYC), summing to 4.1 min.", "Together these used 1.7 vCPU-hours.", "These runs were for 3 cuts of its faces together."]}}